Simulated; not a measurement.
{"formula": "C7H19CoN12", "space_group": "P-1", "property": "relaxed structure and formation energy", "method": {"name": "r²SCAN+rVV10", "program": "dft", "known_error": "On molecular and organic crystals with hydrogen in our tests, none with a Hubbard U, it put 14 formation energies 0.1 eV per atom below their measured enthalpies, and made volumes 5% too small, on average. Its competing phases and elements may have used any of our builds. Put on one zero, their energies agreed within 0.13 meV per atom in nine of ten, but about one magnetic run in fifty ended in another state."}, "notes": ["The hull is built from a list of measured and predicted phases of these elements, in the same method. Most of those were relaxed by a learned potential and then loosely by DFT, which in a few left the potential's cell as it was.", "In our tests the cohesive energies of 22 transition metals missed by 0.4 eV per atom on average, and a compound carries its elements' errors in proportion.", "The formation energy leaves out zero-point energy, which matters with so much hydrogen, and in our tests those of compounds rich in N–H bonds lay 0.06 to 0.19 eV per atom below their measured enthalpies.", "The cohesive energy is relative to free atoms, and not to free molecules.", "An organic compound can lie far above the hull and still keep, since its bonds change only over high barriers.", "The groups are judged by their atoms' distances, and leave out bonds to metals.", "A label such as C1 counts that element's sites, in the structure's order.", "The formation energy is relative to ferromagnetic fcc Co (lower in r²SCAN+rVV10 than its usual form), graphite, N₂ molecules and H₂ molecules.", "Our list of phases has no other structure of this formula, so none was compared.", "r²SCAN makes azides too stable beside N₂. In our tests without dispersion, 11 metal azides all came out below their measured formation enthalpies (Gray and Waddington, 1956, Proc. R. Soc. Lond. A 235, 106), by 0.5 to 1.1 eV for each N₃ group. So an azide can seem stable though the real one would release energy by giving off N₂.", "In a crystal of molecules, the gap in r²SCAN+rVV10 was typically 35 to 45% narrower than by G₀W₀ in our tests."], "structure": {"cell": {"a": 8.678, "b": 8.74, "c": 9.406, "alpha": 106.12, "beta": 90.6, "gamma": 105.97}, "sites": [["Co", "2i", 0.1307, 0.2904, 0.2718], ["C", "2i", 0.2121, 0.9701, 0.2423], ["C", "2i", 0.2974, 0.6566, 0.3812], ["C", "2i", 0.3345, 0.3101, 0.0238], ["C", "2i", 0.3402, 0.0157, 0.1416], ["C", "2i", 0.4256, 0.6408, 0.2758], ["C", "2i", 0.4358, 0.1969, 0.1983], ["C", "2i", 0.4735, 0.4839, 0.2618], ["N", "2i", 0.0086, 0.2381, 0.0791], ["N", "2i", 0.0706, 0.7199, 0.6333], ["N", "2i", 0.0811, 0.6848, 0.9379], ["N", "2i", 0.0834, 0.0478, 0.232], ["N", "2i", 0.1103, 0.2287, 0.648], ["N", "2i", 0.1456, 0.5286, 0.3138], ["N", "2i", 0.1697, 0.6152, 0.9612], ["N", "2i", 0.1743, 0.2759, 0.5546], ["N", "2i", 0.1848, 0.8402, 0.679], ["N", "2i", 0.2466, 0.328, 0.4621], ["N", "2i", 0.2973, 0.9539, 0.7177], ["N", "2i", 0.3522, 0.3212, 0.1833], ["H", "2i", -0.0009, 0.0077, 0.2988], ["H", "2i", 0.0273, -0.0052, 0.1266], ["H", "2i", 0.0584, 0.545, 0.3834], ["H", "2i", 0.1115, 0.5499, 0.2185], ["H", "2i", 0.1577, 0.8358, 0.214], ["H", "2i", 0.2641, 0.0142, 0.3579], ["H", "2i", 0.2595, 0.1878, 0.9601], ["H", "2i", 0.2784, 0.7794, 0.4065], ["H", "2i", 0.2789, 0.4019, 0.0074], ["H", "2i", 0.2875, 0.9825, 0.027], ["H", "2i", 0.3297, 0.6366, 0.4856], ["H", "2i", 0.3839, 0.6479, 0.1683], ["H", "2i", 0.4253, 0.9439, 0.1406], ["H", "2i", 0.454, 0.3309, 0.9835], ["H", "2i", 0.4174, 0.5123, 0.7967], ["H", "2i", 0.472, 0.2258, 0.3164], ["H", "2i", 0.4542, 0.7796, 0.8584], ["H", "2i", 0.4663, 0.2539, 0.6829], ["H", "2i", 0.5024, 0.4788, 0.3731]], "relaxed_in": "r²SCAN+rVV10", "before_relaxation": {"source": "a measured one from the Crystallography Open Database", "space_group": "P-1", "cell": {"a": 8.848, "b": 8.931, "c": 9.606, "alpha": 105.98, "beta": 90.51, "gamma": 106.99}, "sites": [["Co", "2i", 0.1282, 0.2891, 0.2746], ["C", "2i", 0.2066, 0.9746, 0.2466], ["C", "2i", 0.2968, 0.6528, 0.3735], ["C", "2i", 0.327, 0.3014, 0.0274], ["C", "2i", 0.3351, 0.022, 0.152], ["C", "2i", 0.417, 0.6327, 0.2672], ["C", "2i", 0.4277, 0.2008, 0.2063], ["C", "2i", 0.4653, 0.4821, 0.2588], ["N", "2i", 0.0064, 0.2357, 0.0848], ["N", "2i", 0.0682, 0.7226, 0.6305], ["N", "2i", 0.0803, 0.6895, 0.9321], ["N", "2i", 0.0821, 0.0501, 0.2337], ["N", "2i", 0.1162, 0.2329, 0.6452], ["N", "2i", 0.1456, 0.5239, 0.3168], ["N", "2i", 0.1668, 0.6223, 0.9545], ["N", "2i", 0.1756, 0.2791, 0.5532], ["N", "2i", 0.1833, 0.8402, 0.6767], ["N", "2i", 0.2447, 0.3307, 0.4617], ["N", "2i", 0.2956, 0.949, 0.716], ["N", "2i", 0.3454, 0.3195, 0.1862], ["H", "2i", 0.012, 0.018, 0.28], ["H", "2i", 0.04, 0.006, 0.147], ["H", "2i", 0.081, 0.537, 0.375], ["H", "2i", 0.105, 0.533, 0.24], ["H", "2i", 0.162, 0.861, 0.218], ["H", "2i", 0.25, 0.016, 0.348], ["H", "2i", 0.255, 0.183, 0.976], ["H", "2i", 0.276, 0.759, 0.393], ["H", "2i", 0.284, 0.387, 0.014], ["H", "2i", 0.293, 0.996, 0.06], ["H", "2i", 0.332, 0.643, 0.46], ["H", "2i", 0.38, 0.631, 0.178], ["H", "2i", 0.406, 0.961, 0.159], ["H", "2i", 0.429, 0.308, 0.994], ["H", "2i", 0.442, 0.513, 0.792], ["H", "2i", 0.461, 0.232, 0.308], ["H", "2i", 0.473, 0.771, 0.838], ["H", "2i", 0.492, 0.277, 0.703], ["H", "2i", 0.493, 0.479, 0.353]]}}, "values": {"formation_energy_eV_per_atom": -0.022, "energy_above_hull_meV_per_atom": 235, "cohesive_energy_eV_per_atom": 4.15, "band_gap_eV": 2.09, "gap_is_direct": false, "least_direct_gap_eV": 2.12, "density_g_per_cm3": 1.67, "volume_Å3_per_atom": 8.41, "magnetic_order": "none", "covalent_groups_of_non_metals_per_formula_unit": {"C7H19N3": 1, "N3": 3}, "dimensions_of_bonding": 0, "is_polar": false, "nearest_neighbours_Å": {"N–H": 1.02, "C–H": 1.09, "N–N": 1.15, "C–N": 1.47, "Co–N": 1.94}, "neighbours": {"Co": "6 N at 1.94 to 2.08 Å [CoN₆ octahedron, angles 83 to 95°; 3 more N at 2.72 to 2.77 Å]", "C1, C2, C6 and C7": "2 H at 1.09 to 1.10 Å (107 to 108° apart), 1 N at 1.47 to 1.50 Å and 1 C at 1.51 Å (N–C–C 109 to 117°)", "C3": "3 H at 1.09 Å and 1 N at 1.48 Å", "C4 and C5": "2 H at 1.09 Å (106 to 107° apart) and 2 C at 1.51 Å (C–C–C 111 to 112°)", "N1, N2 and N10": "1 N at 1.20 Å and 1 Co at 1.94 to 1.96 Å (N–N–Co 118 to 121°)", "N3, N8 and N9": "2 N at 1.15 to 1.20 Å (177° apart)", "N4 and N6": "2 H at 1.02 Å (105 to 106° apart), 1 C at 1.47 Å and 1 Co at 1.97 to 1.98 Å (C–N–Co 120 to 121°)", "N5, N7 and N11": "1 N at 1.15 to 1.16 Å", "N12": "3 C (1 at 1.48 and 2 at 1.50 Å) and 1 Co at 2.08 Å", "H1": "1 N at 1.02 Å, facing 1 N at 2.22 Å (N–H···N 137°)", "H2, H3 and H4": "1 N at 1.02 Å, facing 1 N at 2.33 to 2.41 Å (N–H···N 112 to 142°)", "H5, H6, H7, H8, H9, H10, H11, H12, H13, H14, H15, H16, H17, H18 and H19": "1 C at 1.09 to 1.10 Å"}, "lowest_mixture_of_other_formulas": [{"formula": "C3H6N6", "space_group": "P2_1/c", "share_of_atoms": 0.545, "formation_energy_eV_per_atom": -0.23}, {"formula": "NH3", "space_group": "P2_13", "share_of_atoms": 0.359, "formation_energy_eV_per_atom": -0.365, "structure_is_from": "the Materials Project"}, {"formula": "C", "share_of_atoms": 0.07}, {"formula": "Co", "share_of_atoms": 0.026}], "energy_above_that_mixture_meV_per_atom": 235}, "measured": ["Measured at 293 K: a = 8.848 Å, b = 8.931 Å, c = 9.606 Å, α = 105.98°, β = 90.51° and γ = 106.99° (Chun and Bernal, Acta Crystallographica C, 2000; COD 2011500). The relaxed volume is 5.6% smaller. In the measured cell, the relaxed fractional coordinates put every atom but H within 0.12 Å of its measured place, and every H within 0.31 Å. A measured place of H is often rough, above all where it was found with X-rays, which hardly see H and put it too near the atom that it is bonded to."], "notes_on_the_results": {"notes": ["DFT reaches this structure both by itself and after a learned potential has taken the relaxation's first steps. No distortion of lower symmetry was looked for, except any that an order of spins or orbitals brings, so the crystal may be unstable against one.", "Its volume ends 6% smaller than in the measured structure from which it began. The calculation leaves out thermal and zero-point expansion.", "The strongest bonds, judged by their lengths, form separate CoC₇N₁₂H₁₉ groups, and the shortest contact between those is H–H at 2.02 Å. Between atoms other than H it is N–N at 3.04 Å.", "No moments survive from a start with parallel spins.", "The band gap is indirect, from the zone-boundary point k = (0.5, 0, −0.5) to the zone-boundary point k = (0, 0.5, −0.5). The least direct gap lies at a point near k = (0.07, 0.2, −0.53). Here k is in the reciprocal axes of the conventional cell."]}, "run_times": {"relaxation_and_ground_state": ["The learned potential PET-OMat, first guess at the structure, which DFT may not use (78 atoms): 31 s on 4 vCPUs (Intel Xeon).", "r²SCAN+rVV10 single point, 44 runs: from 11 s (78 atoms, 18 k-points, spin-polarised, light settings) to 3.1 min (156 atoms, 30 k-points, spin-polarised, light settings) on 16 vCPUs, summing to 32 min.", "r²SCAN+rVV10 relaxation, 8 runs (78 atoms): from 12 s (18 k-points, 2 steps) to 1.9 min (36 k-points, spin-polarised, 9 steps) on 16 vCPUs, summing to 8.3 min.", "r²SCAN+rVV10 single point with band energies, 2 runs (78 atoms, 18 k-points): 20 s (bands at 59 k-points) and 26 s (bands at 98 k-points) on 16 vCPUs (AMD EPYC).", "Together these used 11 vCPU-hours."]}}